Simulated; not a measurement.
{"formula": "Pd12CuB4", "space_group": "Im-3", "property": "relaxed structure and formation energy", "method": {"name": "r²SCAN", "program": "dft", "known_error": "On alloys and other crystals with few anions or none in our tests, it missed measured formation enthalpies by 0.05 eV per atom and volumes by 1.5% on average. Its competing phases and elements may have used any of our builds. Put on one zero, their energies agreed within 0.13 meV per atom in nine of ten, but about one magnetic run in fifty ended in another state."}, "notes": ["A learned potential took the relaxation's first steps, and DFT finished it. No distortion of lower symmetry was looked for, except any that an order of spins or orbitals brings, so the crystal may be unstable against one.", "The hull is built from a list of measured and predicted phases of these elements, in the same method. Most of those were relaxed by a learned potential and then loosely by DFT, which in a few left the potential's cell as it was.", "In our tests the cohesive energies of 22 transition metals missed by 0.4 eV per atom on average, and a compound carries its elements' errors in proportion.", "The states at the Fermi level are averaged over about 0.1 eV.", "The formation energy is relative to fcc Pd (ferromagnetic in r²SCAN, unlike the real metal; the moments lower that metal by about 10 meV per Pd atom), fcc Cu and α-rhombohedral B.", "Our list of phases has no other structure of this formula, so none was compared."], "values": {"formation_energy_eV_per_atom": -0.187, "energy_above_hull_meV_per_atom": 68, "cohesive_energy_eV_per_atom": 4.77, "band_gap_eV": 0.0, "states_at_fermi_level_per_eV_per_atom": 0.42, "unenhanced_sommerfeld_coefficient_mJ_per_K2_per_mol_of_atoms": 1.0, "density_g_per_cm3": 9.91, "volume_Å3_per_atom": 13.64, "magnetic_order": "none", "dimensions_of_bonding": 3, "is_polar": false, "nearest_neighbours_Å": {"Pd–B": 2.08, "Pd–Cu": 2.79}, "neighbours": {"Pd": "2 B at 2.08 Å (137° apart), 10 Pd at 2.70 to 2.99 Å and 1 Cu at 2.79 Å", "Cu": "12 Pd at 2.79 Å [icosahedron]", "B": "6 Pd at 2.08 Å [BPd₆ octahedron]"}, "lowest_mixture_of_other_formulas": [{"formula": "Pd3B", "space_group": "Pnma", "share_of_atoms": 0.863, "formation_energy_eV_per_atom": -0.266, "structure_is_from": "the Materials Project"}, {"formula": "Pd3Cu3B", "space_group": "Fd-3m", "share_of_atoms": 0.137, "formation_energy_eV_per_atom": -0.189}], "energy_above_that_mixture_meV_per_atom": 68}, "structure": {"cell": {"a": 7.74}, "sites": [["Pd", "24g", 0, 0.1747, 0.3153], ["Cu", "2a", 0, 0, 0], ["B", "8c", 0.25, 0.25, 0.25]], "relaxed_in": "r²SCAN", "before_relaxation": {"source": "a calculated one from the Alexandria database", "space_group": "Im-3", "cell": {"a": 7.816}, "sites": [["Pd", "24g", 0, 0.1748, 0.3153], ["Cu", "2a", 0, 0, 0], ["B", "8c", 0.25, 0.25, 0.25]]}}, "notes_on_the_results": {"notes": ["No lower state came from starting with parallel spins."]}, "run_times": {"relaxation_and_ground_state": ["The learned potential PET-MAD, first guess at the structure, which DFT may not use (17 atoms): 15 s on 4 vCPUs (Intel Xeon).", "r²SCAN single point, 5 runs (17 atoms): from 8 s (6×6×6 k-mesh, light settings) to 14 s (8×8×8 k-mesh) on 4 vCPUs (Intel Xeon), summing to 55 s.", "r²SCAN relaxation (17 atoms, 6×6×6 k-mesh, 6 steps): 21 s on 16 vCPUs (AMD EPYC).", "r²SCAN single point with band energies (17 atoms, 6×6×6 k-mesh, bands at 57 k-points): 7 s on 16 vCPUs (Intel Xeon).", "Together these used 12 vCPU-minutes."]}}